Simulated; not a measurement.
{"formula": "Ag2CdGeS4", "space_group": "I-42m", "property": "second-order optical susceptibility", "method": {"name": "r²SCAN perturbation theory to third order, for the electrons at low frequency with the ions held", "program": "The DFT code, with our own scripts for the figures over directions", "known_error": "In our tests on CdTe, ZnGeP₂, GaAs and ZnO, whose gaps in r²SCAN are under 1.5 eV, the largest entries were 1.2, 1.2, 1.35 and 3.2 times those measured with infrared light (ZnO's by Zu et al., arXiv:2304.14532), and a smaller entry was far rougher."}, "notes": ["The response has local fields but no excitons, and keeps r²SCAN's own gap, which is about 1.0 eV on its k-mesh, though a mesh can miss the band edges.", "d is half of χ⁽²⁾, in Voigt's notation with x, y and z along a, b and c. Symmetry, and Kleinman's at low frequency, gives the entries that aren't listed, and all change sign in the inverted crystal.", "A powder's d is Kurtz and Perry's root mean square over orientations, which ignores phase matching. The largest d is a size, without its sign.", "A direction in square brackets is a lattice vector's.", "The remaining notes are on the crystal's structure and ground state.", "r²SCAN puts Cu's and Ag's filled d levels too high, so such a compound's gap is typically 0.6 to 1.1 eV too narrow, and can close."], "values": {"powder_d_pm_per_V": 12.5, "largest_d_with_pump_and_harmonic_polarised_alike_pm_per_V": 17.0, "light_polarised_for_that_d": "along [221]", "d_pm_per_V": {"d14": -14.8}, "refractive_indices_for_light_polarised": {"across c": 2.532, "along c": 2.605}, "miller_ratio_pm_per_V": 0.074}, "structure": {"cell": {"a": 5.607, "c": 11.712}, "sites": [["Ag", "4d", 0, 0.5, 0.25], ["Cd", "2a", 0, 0, 0], ["Ge", "2b", 0, 0, 0.5], ["S", "8i", 0.2248, 0.2248, 0.3848]], "relaxed_in": "r²SCAN", "starting_structure": "a calculated one from the Alexandria database"}, "ground_state": {"method": "r²SCAN", "program": "dft", "energy_above_hull_meV_per_atom": 15, "magnetic_order": "none"}, "notes_on_the_results": {"notes": ["Miller's ratio is the powder's d over the cube of the mean linear susceptibility. The run bounds its own numerical error at 0.01 pm/V in an entry of d.", "The remaining notes are on the crystal's structure and ground state.", "The crystal lies 15 meV per atom above another structure of this formula, one from the Materials Project in space group Pna2_1."]}, "run_times": {"this_property": ["r²SCAN DFPT Raman tensors and χ⁽²⁾ with their ground state (8 atoms, 4×4×4 k-mesh, 10×10×10 k-mesh for the density and further k-points of its own for the field's response): 3.9 min on 16 vCPUs (AMD EPYC)."]}}